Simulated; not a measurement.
{"formula": "Ba2TaN3", "space_group": "Cmce", "property": "band gap", "method": {"name": "HSE06, without phonons or spin–orbit coupling, but for the values that name the coupling", "program": "dft", "known_error": "In our tests on 150 semiconductors to which it gave 1 to 4 eV, HSE06 missed the measured gap by 0.3 eV on average, and was up to about 1 eV too narrow in ionic ones."}, "notes": ["The change that spin–orbit coupling makes to the gap is from HSE06 made self-consistent with it.", "Coordinates of k are in the reciprocal axes of the conventional cell.", "The remaining notes are on the crystal's structure and ground state.", "One of its competing phases is an azide, and r²SCAN makes azides too stable beside N₂. So an azide can seem stable though the real one would release energy by giving off N₂."], "structure": {"cell": {"a": 6.17, "b": 11.915, "c": 13.298}, "sites": [["Ba", "8f", 0, 0.0541, 0.1401], ["Ba", "8f", 0, 0.1346, 0.5777], ["Ta", "8f", 0, 0.2474, 0.3351], ["N", "8e", 0.25, 0.2846, 0.25], ["N", "8f", 0, 0.0909, 0.3701], ["N", "8f", 0, 0.1579, 0.9514]], "relaxed_in": "r²SCAN", "starting_structure": "a guess, made by putting other elements into another crystal's structure, and relaxing or resizing it with learned potentials"}, "values": {"band_gap_eV": 2.88, "gap_type": "indirect", "valence_top_at": "Γ", "conduction_bottom_at": "zone-boundary point k = (0, 1, 0)", "least_direct_gap_eV": 2.94, "least_direct_gap_at": "zone-boundary point k = (0, 1, 0)", "band_gap_with_spin_orbit_eV": 2.88, "least_direct_gap_with_spin_orbit_eV": 2.93}, "ground_state": {"method": "r²SCAN", "program": "dft", "energy_above_hull_meV_per_atom": 0, "band_gap_eV": 2.28, "band_gap_with_spin_orbit_eV": 2.29, "magnetic_order": "none"}, "run_times": {"this_property": ["HSE06 single point with band energies (24 atoms, 24 k-points, bands at 3 k-points): 28 s on 32 vCPUs (AMD EPYC).", "HSE06 single point (24 atoms, 12 k-points): 18 s on 16 vCPUs (AMD EPYC).", "HSE06+SOC single point (24 atoms, 12 k-points): 1.7 min on 16 vCPUs (AMD EPYC).", "Together these used 47 vCPU-minutes."]}}